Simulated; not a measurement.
{"formula": "C2H20CuLi2N6O22P6", "space_group": "P-1", "property": "band gap and magnetic moments under pressure", "method": {"name": "r²SCAN+rVV10, from cells of slightly less and more volume with the shape and atoms relaxed, at 0 K", "program": "dft", "known_error": "In our tests of r²SCAN on nine mostly stiff crystals without moments, the gap's dE/d ln V was on average 1.0 eV from the measured one and its dE/dP 7 meV per GPa, though a soft crystal's error per GPa can be many times that, and those tests say nothing of a magnet's slopes."}, "notes": ["The remaining notes are on the crystal's structure and ground state.", "r²SCAN binds monovalent Cu in oxides too weakly against divalent Cu and the metal, by about 0.1 eV for each Cu atom in our test against measurement. So it makes Cu₂O unstable against CuO and Cu, though the real one is stable.", "Without a U, the gap in r²SCAN+rVV10 of a compound with moments on an open d shell can be several times too narrow.", "r²SCAN+rVV10 can choose the wrong magnetic order, or give one to a crystal that really has none."], "caution": "The crystal's structure or ground state is in some doubt; see the notes after the results.", "values": {"gap_slope_with_pressure_meV_per_GPa": -54.8, "gap_slope_with_log_volume_eV": 1.58, "least_direct_gap_slope_with_log_volume_eV": 1.58, "log_moment_slope_with_log_volume": null, "hydrostatic_bulk_modulus_GPa": 28.9}, "structure": {"cell": {"a": 7.379, "b": 9.23, "c": 9.345, "alpha": 85.72, "beta": 71.87, "gamma": 71.29}, "sites": [["Li", "2i", 0.3213, 0.4436, 0.353], ["Cu", "1a", 0, 0, 0], ["C", "2i", 0.2558, 1.0033, 0.4558], ["P", "2i", 0.0721, 0.4868, 0.7115], ["P", "2i", 0.1757, 0.7066, 0.158], ["P", "2i", 0.2322, 0.6771, 0.8444], ["O", "2i", 0.0265, 0.338, 0.7973], ["O", "2i", 0.0461, 0.8128, 0.8799], ["O", "2i", 0.1171, 0.8771, 0.1453], ["O", "2i", 0.1228, 0.3906, 0.2776], ["O", "2i", 0.1751, 0.5282, 0.8237], ["O", "2i", 0.222, 0.4343, 0.5629], ["O", "2i", 0.2965, 0.6263, 0.9948], ["O", "2i", 0.3004, 0.6392, 0.2586], ["O", "2i", 0.3212, 0.0126, 0.8621], ["O", "2i", 0.3855, 0.2295, 0.0088], ["O", "2i", 0.4118, 0.6858, 0.7208], ["N", "2i", 0.2036, 0.0659, 0.3357], ["N", "2i", 0.2636, 0.0916, 0.5586], ["N", "2i", 0.3018, 0.8529, 0.4725], ["H", "2i", 0.1535, 0.1813, 0.3286], ["H", "2i", 0.1768, 0.0024, 0.2651], ["H", "2i", 0.2412, 0.2049, 0.5427], ["H", "2i", 0.2964, 0.0482, 0.6542], ["H", "2i", 0.3004, 0.7838, 0.3935], ["H", "2i", 0.2792, 0.287, 0.0954], ["H", "2i", 0.3317, 0.098, 0.9126], ["H", "2i", 0.3495, 0.803, 0.5606], ["H", "2i", 0.4229, 0.9242, 0.8835], ["H", "2i", 0.4219, 0.3065, 0.9404]], "relaxed_in": "r²SCAN+rVV10", "starting_structure": "a measured one from the Crystallography Open Database"}, "ground_state": {"method": "r²SCAN+rVV10", "program": "dft", "energy_above_hull_meV_per_atom": 39, "band_gap_eV": 1.31, "magnetic_order": "ferromagnetic", "kind_of_order_is_decided_in_this_method": false}, "notes_on_the_results": {"notes": ["With 2% less and more volume (steps of 0.02 in ln V), and the shape and atoms relaxed, in the same magnetic order, the pressure changes by +0.59 and −0.57 GPa, which is a bulk modulus of 28.9 GPa. Each 1% of volume changes a by 0.77%, b by 0.31% and c by −0.03%, and the angles too.", "The r²SCAN+rVV10 gap changes by −30 meV when squeezed and by +33 meV when stretched, so dE/d ln V is 1.58 eV and dE/dP is −54.8 meV per GPa.", "The gap stays direct, so the least direct gap has nearly the same slope.", "The moments are too weak for a slope, at 0.019 μB per atom. From the squeezed cell to the stretched one, the integral of the spin density's size is 0.018, 0.019 and 0.019 μB per atom.", "The remaining notes are on the crystal's structure and ground state.", "The magnetic order is undecided, since the lowest states are too close to rank with confidence. The spins lie 7.4 Å or more apart and hardly couple, so they would be paramagnetic at all but the lowest temperatures."]}, "run_times": {"this_property": ["r²SCAN+rVV10 relaxation in a fixed cell, 11 runs (59 atoms, 75 k-points, spin-polarised): from 63 s (1 step) to 5.1 min (11 steps) on 16 vCPUs (AMD EPYC), summing to 37 min.", "r²SCAN+rVV10 single point with band energies, 3 runs (59 atoms, 75 k-points, bands at 67 k-points, spin-polarised): 73 to 89 s each on 16 vCPUs (AMD EPYC), summing to 4.0 min.", "Together these used 11 vCPU-hours."]}}